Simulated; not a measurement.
{"formula": "YRhPd2B", "space_group": "P4/mmm", "property": "orbital make-up of the electronic states", "method": {"name": "r²SCAN, with Löwdin's projections of the states", "program": "our DFT code", "known_error": "In our tests on 61 crystals, our DFT code and VASP agreed within 0.05 eV on a centre and 1 point on a share nine times in ten, but another choice of orbitals often changes a share by 10 to 60% of itself, and typically moves a centre by 0.1 eV, or by 0.3 for an early metal's d and 0.7 for a metal's p."}, "notes": ["Our DFT code projects the states on free atoms' orbitals, made orthogonal by Löwdin's method, and our own script averages over energy, so counts and shares are approximate.", "A shell's centre is the mean energy of the middle 80% of its filled states, over all its element's atoms, and its marks are the means around their 10% and 90% points. Its count includes its share of the bonds, so a formally empty shell has one too.", "Energies are from the Fermi level, and states are counted down to −12 eV, or −17 for Y 4d and B 2p. A shell may have gaps between its marks, so its centre is a mean and needn't be a level. Weight in a distant band can pull a mark far out, and the centre too.", "Densities of states are of both spins, and are converged to about 5%, except beside narrow peaks and in dips. Those at the Fermi level are averaged over about 0.1 eV, so beside a steep edge they take in its tail.", "The rest of the states lies in shells that aren't named, such as most elements' outer s, or in no orbital, as between the atoms. Most metals' empty p shells aren't projected on, so their neighbours' counts and shares take in part of that weight.", "The d shell of Y is wide enough to take in part of the neighbours' states, so its weight in the filled states and at the Fermi level can be too high."], "structure": {"cell": {"a": 4.3, "c": 4.14}, "sites": [["Y", "1a", 0, 0, 0], ["Rh", "1c", 0.5, 0.5, 0], ["Pd", "2e", 0, 0.5, 0.5], ["B", "1d", 0.5, 0.5, 0.5]], "relaxed_in": "r²SCAN", "starting_structure": "a calculated one from the Alexandria database"}, "values": {"filled_shells": {"Y 4d": {"electrons_per_atom": 1.8, "centre_eV": -3.68, "lower_mark_eV": -5.8, "upper_mark_eV": -1.6}, "Rh 4d": {"electrons_per_atom": 8.3, "centre_eV": -3.17, "lower_mark_eV": -5.7, "upper_mark_eV": -1.8}, "Pd 4d": {"electrons_per_atom": 9.2, "centre_eV": -4.11, "lower_mark_eV": -5.9, "upper_mark_eV": -2.3}, "B 2p": {"electrons_per_atom": 2.5, "centre_eV": -4.78, "lower_mark_eV": -6.8, "upper_mark_eV": -1.1}}, "states_at_the_fermi_level_per_eV_per_atom": 0.67, "mean_states_per_eV_per_atom_in_ranges_from_the_fermi_level": {"−1.5 to 0 eV": 0.19, "−0.3 to 0 eV": 0.36, "0 to 0.3 eV": 0.65, "0 to 1.5 eV": 0.57}, "shares_at_the_fermi_level_percent": {"Pd 4d": 24, "B 2p": 22, "Rh 4d": 21, "Y 4d": 10, "the rest": 23}, "states_at_the_fermi_level_per_eV_per_atom_of_its_element": {"Y 4d": 0.35, "Rh 4d": 0.7, "Pd 4d": 0.4, "B 2p": 0.75}}, "ground_state": {"method": "r²SCAN", "program": "our DFT code", "energy_above_hull_meV_per_atom": 96, "magnetic_order": "none"}, "notes_on_the_results": {"notes": ["Within 1.5 eV of the Fermi level the density of states, per eV and atom and averaged over about 0.1 eV, is highest (0.76) at +0.05 eV. Within 1.5 eV of the Fermi level it is lowest (0.044) at −1.00 eV."]}, "run_times": {"this_property": ["Our DFT code, r²SCAN single point with density of states (5 atoms, 576 k-points, 3,600-point k-mesh for the density of states): 42 s on 4 vCPUs (Intel Xeon)."]}}